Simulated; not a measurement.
{"formula": "CrSe3", "space_group": "P2_1/m", "property": "magnetic ordering temperature, exchange couplings and magnons", "method": {"name": "r²SCAN+rVV10 fit to collinear orders' energies, with a classical Monte Carlo", "program": "The DFT code and UppASD 6.0.2", "known_error": "On insulators in our tests, it came within a quarter of the measured ordering temperature for 8 of 17, and was mostly too high."}, "notes": ["These values belong to the calculated collinear order, which may well not be the real one, and another order would have others.", "The couplings are from the energies of collinear orders, with the relaxed crystal held. 22 runs were made, in cells of up to 32 atoms. The k-meshes have 75 to 210 points.", "The model leaves out anisotropy, which can hold a collinear order against a small gain.", "The Curie–Weiss temperature is much rougher than an ordering temperature, and can have the wrong sign where couplings compete.", "A coupling's neighbours are the number of such pairs that an atom of its first site has, on average.", "With the same couplings, quantum spins S would have mean-field and Curie–Weiss temperatures (S + 1)/S times as large as these classical ones.", "For Cr, Mn, Fe and Ni, r²SCAN's couplings are about 1.2 to 2.2 times too strong (judging by Alaei et al., arXiv:2504.15764). Classical spins order too low, which partly hides that in the temperature.", "The remaining notes are on the crystal's structure and ground state.", "r²SCAN+rVV10 can choose the wrong magnetic order, or give one to a crystal that really has none."], "caution": "Some of these results are doubtful; see the notes after them.", "values": {"neel_temperature_K": null, "mean_field_temperature_K": null, "curie_weiss_temperature_K": 229, "model_keeps_the_order": false, "magnon_bandwidth_meV": null, "mean_spins_with_what_they_induce_μB": {"Cr": 2.0}, "chief_couplings": [{"pair": "Cr–Cr", "distance_Å": 3.48, "neighbours": 2, "J_meV": 14.2}, {"pair": "Cr–Cr", "distance_Å": 3.78, "neighbours": 2, "J_meV": 22.3}, {"pair": "Cr–Cr", "distance_Å": 5.15, "neighbours": 2, "J_meV": 3.8}, {"pair": "Cr–Cr", "distance_Å": 6.2, "neighbours": 2, "J_meV": 3.0}, {"pair": "Cr–Cr", "distance_Å": 6.95, "neighbours": 2, "J_meV": -11.7}, {"pair": "Cr–Cr", "distance_Å": 7.12, "neighbours": 2, "J_meV": -2.0}]}, "structure": {"cell": {"a": 6.919, "b": 3.477, "c": 7.61, "beta": 96.18}, "sites": [["Cr", "2e", 0.2029, 0.25, 0.1419], ["Se", "2e", 0.5377, 0.25, 0.7392], ["Se", "2e", 0.8369, 0.25, 0.0944], ["Se", "2e", 0.8294, 0.25, 0.6175]], "relaxed_in": "r²SCAN+rVV10", "starting_structure": "a calculated one from the Alexandria database"}, "ground_state": {"method": "r²SCAN+rVV10", "program": "dft", "energy_above_hull_meV_per_atom": 106, "magnetic_order": "antiferromagnetic", "kind_of_order_is_decided_in_this_method": false}, "notes_on_the_results": {"notes": ["They are fitted to E = −Σ J e·e over pairs of unit vectors, so a positive J favours parallel spins. There are 9 couplings, out to 7.1 Å, which take in those of longer bonds. Of the couplings, 3 are too small to tell from none, and taken as none. The fit misses the energies by 0.45 meV per spin, where those energies span 56 meV per spin. In this method it is a metal, whose couplings can reach much further than these cells show, so the fit is rougher than an insulator's.", "All of one atom's couplings add up to: Cr +59.2 meV.", "Cooled in UppASD, the model ends in a spiral or canted state, 6.0 meV per spin below this order. That gain is 16.9% of the cooled state's energy. In that state the Cr–Cr pairs at 3.48 Å that are parallel in this order have a mean cosine of +0.50, and the Cr–Cr pairs at 6.95 Å that are parallel in this order have a mean cosine of −0.50.", "In a classical Monte Carlo (UppASD) the cooled state orders at 81 K, against 275 K in mean field. Since that state isn't the collinear order that was calculated, neither of its temperatures is given as a value. In one direction its order has next to no stiffness, since its layers or chains are hardly coupled or since couplings cancel, and a lone layer or chain of such spins never quite orders. So the Monte Carlo's figure is only an estimate: the temperature at which the order spreads across the finite sample that was simulated, or across one of its layers. Whether and where the real crystal orders would depend on its anisotropy and on quantum fluctuations, which are left out.", "The remaining notes are on the crystal's structure and ground state.", "Another structure of this formula, one built by analogy with a form of CrTe₃, in space group P2_1/c, lies 102 meV per atom below the crystal.", "The magnetic order is undecided, since the lowest states are too close to rank with confidence.", "Calculated moments can open a gap as narrow as this crystal's in one that is really a metal, as r²SCAN's do in TaSe₂, though a real gap may also be wider."]}, "run_times": {"this_property": ["r²SCAN+rVV10 single point, 22 runs (spin-polarised): from 10 s (8 atoms, 210 k-points) to 90 s (32 atoms, 75 k-points) on 16 vCPUs, summing to 13 min.", "UppASD, classical Heisenberg Monte Carlo temperature scan with the model's ground state (4 spins and 24 couplings per cell, supercells of some thousands of spins): 27 s on 16 vCPUs (AMD EPYC).", "Together these used 3.5 vCPU-hours."]}}